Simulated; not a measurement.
{"formula": "InTiS2", "space_group": "P3m1", "property": "plasma frequency and Fermi velocity", "method": {"name": "r²SCAN+rVV10", "program": "The DFT code and BoltzTraP2 26.3.1", "known_error": "In our tests on 28 metals, its plasma frequencies missed the measured ones by 13% in the median and were mostly too high, most of all in the magnets Fe and FeSn, at 1.7 and 2.6 times the measured."}, "notes": ["BoltzTraP2 interpolated the bands from 290 irreducible k-points. The sums over the Fermi surface are at 300 K, without spin–orbit coupling. The plasma frequency is Drude's, unscreened. All electrons are taken to have one mean free path λ, which isn't calculated. Correlations that make electrons heavier are left out."], "caution": "The crystal's structure or ground state is in some doubt; see the notes after the results.", "structure": {"cell": {"a": 3.371, "c": 8.443}, "sites": [["In", "1a", 0, 0, 0], ["Ti", "1b", "1/3", "2/3", 0.498], ["S", "1a", 0, 0, 0.6689], ["S", "1c", "2/3", "1/3", 0.3277]], "relaxed_in": "r²SCAN+rVV10", "starting_structure": "a calculated one from the Alexandria database"}, "values": {"plasma_frequency_eV": 4.35, "rms_fermi_velocity_1e5_m_per_s": 5.32, "resistivity_times_mean_free_path_1e-16_ohm_m2": 15.4, "lowest_plasma_frequency_eV": 1.88, "highest_plasma_frequency_eV": 5.16, "resistivity_times_mean_free_path_along_best_axis_1e-16_ohm_m2": 11.2, "resistivity_times_mean_free_path_along_worst_axis_1e-16_ohm_m2": 63.5}, "ground_state": {"method": "r²SCAN+rVV10", "program": "dft", "energy_above_hull_meV_per_atom": 35, "magnetic_order": "none"}, "notes_on_the_results": {"notes": ["The plasma frequency is 5.16 eV in the ab plane and 1.88 along c, with a root mean square of 4.35. On their own k-mesh, these sums have 0.53 states per eV and atom at the Fermi level.", "The resistivity times λ is 11.2 × 10⁻¹⁶ Ω m² in the ab plane and 63.5 along c, with a harmonic mean of 15.4.", "The remaining notes are on the crystal's structure and ground state.", "Another structure of this formula, one from Alexandria in space group R-3m, lies 14 meV per atom below the crystal."]}, "run_times": {"this_property": ["r²SCAN+rVV10 single point with band energies, 3 runs (4 atoms, 576 k-points): from 7 s (bands at 119 k-points) to 17 s (bands at 320 k-points) on 4 vCPUs, summing to 32 s.", "BoltzTraP2, band interpolation and Boltzmann transport, 2 runs (4 atoms, 3 bands): 8 s (119 irreducible k-points) and 9 s (290 irreducible k-points) on 4 vCPUs (AMD EPYC).", "Together these used 3.3 vCPU-minutes."]}}